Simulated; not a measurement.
{"formula": "MgZnSn", "space_group": "P6_3mc", "property": "band gap", "method": {"name": "HSE06, without phonons or spin–orbit coupling", "program": "dft", "known_error": "In our tests HSE06 closed several narrow gaps, of up to 0.3 eV, and an optical one of 0.75 eV. A zero can also be false where the real crystal has a lower symmetry."}, "notes": ["The remaining notes are on the crystal's structure and ground state.", "r²SCAN puts grey tin, the reference for Sn, about 0.1 eV per atom too far below white tin, the metal (against the real difference in Mehl et al., arXiv:2010.07168). So a metal's formation energy can be about 0.1 eV too high for each Sn atom, as our fit to measured intermetallics also finds, with a wide scatter. That changes its energy above the hull only where elemental Sn is a competing phase."], "caution": "The crystal's structure or ground state is in some doubt; see the notes after the results.", "structure": {"cell": {"a": 4.465, "c": 7.341}, "sites": [["Mg", "2a", 0, 0, 0], ["Zn", "2b", "1/3", "2/3", 0.1531], ["Sn", "2b", "1/3", "2/3", 0.7715]], "relaxed_in": "r²SCAN", "starting_structure": "a guess, made by putting other elements into another crystal's structure, and relaxing or resizing it with learned potentials"}, "values": {"band_gap_eV": 0.0, "band_gap_with_spin_orbit_eV": null}, "ground_state": {"method": "r²SCAN", "program": "dft", "energy_above_hull_meV_per_atom": 64, "band_gap_eV": 0.0, "band_gap_with_spin_orbit_eV": 0.0, "magnetic_order": "none"}, "notes_on_the_results": {"notes": ["HSE06 with spin–orbit coupling wasn't run, since so plain a metal would have no gap with it either.", "The remaining notes are on the crystal's structure and ground state.", "Another structure of this formula, one from Alexandria in space group F-43m, lies 41 meV per atom below the crystal."]}, "run_times": {"this_property": ["HSE06 single point with band energies (6 atoms, 144 k-points, bands at 4 k-points): 25 s on 16 vCPUs (AMD EPYC)."]}}